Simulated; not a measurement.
{"material": "amorphous Sn₀.₈B₀.₂O₁.₃₈N₀.₃₅ on GaN", "family": "amorphous insulators on GaN and silicon carbide", "design": {"channel": "GaN", "host": "Sn", "guest": "B", "share": 0.2, "nitrogen": 0.2}, "what": "one cell of amorphous Sn₀.₈B₀.₂O₁.₃₈N₀.₃₅", "formula": "Sn32B8N14O55", "method": "Quenched from the melt with the learned potential PET-MAD, which also gave the vibrations, and relaxed with its cell in r²SCAN (our DFT code). The gap with vibrations is from one snapshot, so its difference from the gap at rest is noisy. A gap is at Γ. It passes over one filled level for every 20 anions, and up to as many empty ones that are spread over fewer than ten atoms. The optical permittivity is from r²SCAN in VASP.", "check_against_measurements": {"summary": "Barriers for holes were compared with 18 photoemission values from three groups, mostly of simple oxides on GaN. A change of insulator within one group's values was 0.63 eV off, against 1.03 eV for predicting no change, but among the metal oxides alone it was hardly better than predicting no change. Barriers for electrons failed the same check (1.6 eV off, no better than no change), and oxynitrides, the interface's own dipole and the other properties are unchecked.", "properties": {"barrier for holes": {"bar": "missed, with an error in a change of 0.63 eV, where 0.5 was allowed and predicting no change gives 1.03", "least_change_taken_as_resolved": "0.65 eV"}}, "failed": {"barrier for electrons": "an error in a change of 1.63 eV, against a bar of 0.50 and 1.60 for predicting no change"}}, "caveats": ["By our own rule, a cell is partly crystallised if its cations' strongest Bragg peak is over half a perfect crystal's. Glassy ones have 0.15 to 0.4 of it, and some lie between.", "The hybrid's gaps of these glasses can miss those of real films by about 2 eV either way. Silica's is 9.9 eV against a measured 8.9 (Afanas'ev and Stesmans, 2000), and MgO's barriers on GaN are 2.3 eV for holes and 0.1 for electrons, against a measured 1.2 and 2.8 (Supardan and colleagues, 2019)."], "caution": "Some of these results are doubtful; see the notes after them.", "quench_ps": 15.3, "partly_crystallised": false, "density_g_cm3": 5.868, "optical_permittivity_zz": 28.093, "gap_ev": {"r2scan": 2.367, "hse06": 3.272, "dielectric_dependent_pbe0": 2.23, "dielectric_dependent_pbe0_with_vibrations": 2.043}, "cations": {"B": {"anions_around": 3.125, "median_bond_angstrom": 1.394}, "Sn": {"anions_around": 5.594, "median_bond_angstrom": 2.098}}, "largest_force_left_ev_angstrom": 0.047, "structure_from_learned_potential": {"lattice_angstrom": [[11.211, 0.0, 0.0], [0.0, 11.211, 0.0], [0.0, 0.0, 11.211]], "sites_fractional": [["O", 0.47, 0.2026, 0.1921], ["O", 0.5873, 0.2575, 0.5471], ["O", 0.0112, 0.2171, 0.9668], ["O", 0.7541, 0.5602, 0.0521], ["N", 0.2797, 0.7988, 0.2694], ["O", 0.3762, 0.2445, 0.4247], ["Sn", 0.7304, 0.7279, 0.1345], ["Sn", 0.1922, 0.0018, 0.4533], ["Sn", 0.3685, 0.4329, 0.384], ["O", 0.1246, 0.4778, 0.9682], ["Sn", 0.471, 0.7841, 0.2794], ["O", 0.8604, 0.9747, 0.4179], ["N", 0.0392, 0.0203, 0.6143], ["Sn", 0.8672, 0.2581, 0.096], ["Sn", 0.2359, 0.6988, 0.4482], ["O", 0.4842, 0.1413, 0.75], ["Sn", 0.8308, 0.3199, 0.6327], ["Sn", 0.0208, 0.3592, 0.8555], ["N", 0.5479, 0.7092, 0.1305], ["O", 0.428, 0.8983, 0.6629], ["B", 0.6631, 0.1588, 0.5089], ["Sn", 0.348, 0.293, 0.1131], ["Sn", 0.4054, 0.7274, 0.719], ["O", 0.4628, 0.8204, 0.4678], ["N", 0.6207, 0.0959, 0.4123], ["N", 0.2466, 0.3816, 0.246], ["Sn", 0.3255, 0.0916, 0.8359], ["O", 0.2729, 0.1877, 0.9823], ["O", 0.7479, 0.3715, 0.1609], ["N", 0.4339, 0.438, 0.0534], ["B", 0.244, 0.702, 0.1861], ["O", 0.3955, 0.3749, 0.6687], ["O", 0.1341, 0.6492, 0.205], ["O", 0.3639, 0.6066, 0.3385], ["Sn", 0.9849, 0.0674, 0.308], ["O", 0.4011, 0.9604, 0.9226], ["B", 0.5188, 0.3964, 0.9693], ["N", 0.0909, 0.1734, 0.1869], ["O", 0.7665, 0.7986, 0.9598], ["B", 0.6161, 0.3749, 0.4979], ["N", 0.3279, 0.626, 0.5874], ["O", 0.9026, 0.4595, 0.7333], ["O", 0.6584, 0.7878, 0.3467], ["Sn", 0.1094, 0.4693, 0.1488], ["Sn", 0.707, 0.7971, 0.7844], ["Sn", 0.4515, 0.0987, 0.3296], ["B", 0.2163, 0.9254, 0.2377], ["O", 0.2167, 0.4228, 0.489], ["O", 0.6082, 0.0093, 0.9192], ["O", 0.7693, 0.1554, 0.9774], ["Sn", 0.9508, 0.6278, 0.6478], ["N", 0.3589, 0.6034, 0.8509], ["Sn", 0.2542, 0.4817, 0.6669], ["Sn", 0.116, 0.0833, 0.0246], ["O", 0.062, 0.6482, 0.4744], ["O", 0.5826, 0.4868, 0.9095], ["O", 0.9827, 0.3374, 0.5305], ["O", 0.5243, 0.9544, 0.2513], ["O", 0.1906, 0.9304, 0.1088], ["O", 0.1061, 0.583, 0.7409], ["O", 0.8011, 0.9644, 0.792], ["O", 0.2927, 0.6792, 0.0769], ["Sn", 0.9129, 0.6295, 0.3517], ["B", 0.7532, 0.4919, 0.1596], ["O", 0.733, 0.9201, 0.144], ["O", 0.2105, 0.8547, 0.5495], ["O", 0.8821, 0.3972, 0.9613], ["O", 0.9655, 0.9717, 0.0414], ["O", 0.2376, 0.7966, 0.7938], ["Sn", 0.8622, 0.9718, 0.6079], ["O", 0.5838, 0.6886, 0.6706], ["B", 0.5148, 0.9292, 0.9019], ["Sn", 0.1859, 0.6523, 0.9002], ["O", 0.2855, 0.0224, 0.2921], ["O", 0.3911, 0.0251, 0.4995], ["Sn", 0.7589, 0.491, 0.8736], ["O", 0.0532, 0.738, 0.9718], ["O", 0.7958, 0.6413, 0.7803], ["O", 0.5271, 0.2763, 0.9544], ["O", 0.8351, 0.1238, 0.2275], ["Sn", 0.4095, 0.217, 0.5987], ["O", 0.7522, 0.5632, 0.2591], ["N", 0.8277, 0.6415, 0.5108], ["Sn", 0.0915, 0.3397, 0.3782], ["N", 0.1038, 0.1635, 0.4383], ["Sn", 0.7081, 0.9772, 0.3087], ["O", 0.5375, 0.4442, 0.4406], ["O", 0.0003, 0.4804, 0.2971], ["O", 0.7112, 0.3228, 0.7749], ["O", 0.9628, 0.8047, 0.6876], ["O", 0.5404, 0.8156, 0.8603], ["Sn", 0.083, 0.2013, 0.6253], ["Sn", 0.6333, 0.1815, 0.8561], ["Sn", 0.1165, 0.8938, 0.7185], ["Sn", 0.0309, 0.8196, 0.1278], ["O", 0.7306, 0.4052, 0.5151], ["B", 0.4294, 0.9116, 0.5435], ["N", 0.8942, 0.7468, 0.215], ["O", 0.7166, 0.867, 0.6077], ["O", 0.9438, 0.2262, 0.7392], ["O", 0.2599, 0.1348, 0.6665], ["O", 0.1535, 0.3402, 0.7357], ["Sn", 0.7941, 0.9755, 0.9817], ["Sn", 0.4522, 0.6137, 0.0115], ["O", 0.7646, 0.1448, 0.5799], ["N", 0.0949, 0.9181, 0.3044], ["Sn", 0.6647, 0.7194, 0.513], ["N", 0.0322, 0.2817, 0.1924], ["O", 0.1577, 0.0239, 0.8549]]}, "structure_after_r2scan": {"lattice_angstrom": [[11.537, -0.428, -0.051], [-0.428, 11.143, 0.067], [-0.051, 0.067, 10.936]], "sites_fractional": [["O", 0.4393, 0.1831, 0.1723], ["O", 0.5887, 0.2767, 0.5305], ["O", 0.0078, 0.2201, 0.9668], ["O", 0.7426, 0.5429, 0.0625], ["N", 0.2723, 0.7974, 0.261], ["O", 0.3855, 0.2677, 0.4148], ["Sn", 0.7192, 0.7167, 0.1419], ["Sn", 0.1776, 0.0031, 0.4694], ["Sn", 0.3776, 0.4619, 0.4392], ["O", 0.1132, 0.4891, 0.9645], ["Sn", 0.4669, 0.7776, 0.2758], ["O", 0.8553, 0.9693, 0.4218], ["N", 0.0455, 0.0109, 0.6295], ["Sn", 0.8678, 0.255, 0.1023], ["Sn", 0.2472, 0.7167, 0.4462], ["O", 0.4794, 0.1719, 0.7626], ["Sn", 0.8351, 0.3188, 0.6291], ["Sn", 0.0121, 0.3628, 0.8542], ["N", 0.5412, 0.7006, 0.1267], ["O", 0.4507, 0.9021, 0.6593], ["B", 0.6621, 0.1795, 0.4937], ["Sn", 0.3251, 0.2966, 0.1419], ["Sn", 0.4115, 0.728, 0.7104], ["O", 0.4204, 0.8373, 0.4547], ["N", 0.6233, 0.1158, 0.3914], ["N", 0.2404, 0.4075, 0.2562], ["Sn", 0.3273, 0.1005, 0.8464], ["O", 0.2665, 0.1957, 0.9866], ["O", 0.7657, 0.3624, 0.189], ["N", 0.4264, 0.4218, 0.0502], ["B", 0.2334, 0.7111, 0.1678], ["O", 0.3975, 0.3916, 0.6317], ["O", 0.1195, 0.6618, 0.1698], ["O", 0.3779, 0.6159, 0.3384], ["Sn", 0.9869, 0.0588, 0.3095], ["O", 0.4066, 0.9631, 0.9151], ["B", 0.5223, 0.389, 0.9814], ["N", 0.0937, 0.1753, 0.1911], ["O", 0.7514, 0.7851, 0.9617], ["B", 0.6303, 0.3989, 0.5058], ["N", 0.331, 0.6195, 0.5765], ["O", 0.9146, 0.4621, 0.7293], ["O", 0.64, 0.775, 0.3553], ["Sn", 0.1066, 0.4678, 0.1479], ["Sn", 0.6964, 0.7756, 0.7816], ["Sn", 0.4523, 0.0959, 0.3236], ["B", 0.2058, 0.9221, 0.248], ["O", 0.2091, 0.4214, 0.5039], ["O", 0.6122, 0.002, 0.901], ["O", 0.7706, 0.1472, 0.9807], ["Sn", 0.9695, 0.6175, 0.6302], ["N", 0.3492, 0.5898, 0.8392], ["Sn", 0.2573, 0.4813, 0.6851], ["Sn", 0.1094, 0.0928, 0.0245], ["O", 0.0742, 0.6508, 0.4657], ["O", 0.5731, 0.4854, 0.9084], ["O", 0.9831, 0.3363, 0.5285], ["O", 0.5244, 0.9519, 0.2494], ["O", 0.1742, 0.9352, 0.1159], ["O", 0.1171, 0.5851, 0.732], ["O", 0.8066, 0.9417, 0.7891], ["O", 0.2922, 0.6809, 0.0647], ["Sn", 0.927, 0.6348, 0.3404], ["B", 0.7532, 0.4808, 0.1751], ["O", 0.732, 0.9101, 0.1486], ["O", 0.2137, 0.8581, 0.5632], ["O", 0.8774, 0.3949, 0.9649], ["O", 0.9592, 0.9704, 0.028], ["O", 0.2576, 0.7982, 0.7908], ["Sn", 0.8762, 0.9332, 0.6105], ["O", 0.5754, 0.6729, 0.6656], ["B", 0.5116, 0.9254, 0.8907], ["Sn", 0.1919, 0.6547, 0.8952], ["O", 0.2816, 0.017, 0.3097], ["O", 0.4132, 0.0465, 0.508], ["Sn", 0.749, 0.4824, 0.8826], ["O", 0.0672, 0.7658, 0.9278], ["O", 0.7806, 0.6247, 0.7774], ["O", 0.5694, 0.2817, 0.988], ["O", 0.8399, 0.1139, 0.2304], ["Sn", 0.4134, 0.2201, 0.5921], ["O", 0.749, 0.5603, 0.2707], ["N", 0.8468, 0.6533, 0.5006], ["Sn", 0.0938, 0.3432, 0.3811], ["N", 0.1001, 0.1644, 0.4445], ["Sn", 0.7051, 0.9838, 0.31], ["O", 0.5627, 0.4882, 0.466], ["O", 0.0006, 0.4838, 0.2937], ["O", 0.7153, 0.326, 0.7751], ["O", 0.9714, 0.7885, 0.6876], ["O", 0.5293, 0.8067, 0.8576], ["Sn", 0.0798, 0.1998, 0.6323], ["Sn", 0.6342, 0.1843, 0.8641], ["Sn", 0.1188, 0.8827, 0.7437], ["Sn", 0.0241, 0.8165, 0.0968], ["O", 0.7435, 0.4252, 0.525], ["B", 0.4304, 0.9255, 0.5412], ["N", 0.894, 0.7379, 0.1926], ["O", 0.7248, 0.8344, 0.602], ["O", 0.9387, 0.2234, 0.739], ["O", 0.2631, 0.1409, 0.6688], ["O", 0.1539, 0.335, 0.7499], ["Sn", 0.7881, 0.9667, 0.9768], ["Sn", 0.4469, 0.599, 0.0047], ["O", 0.7553, 0.1624, 0.5671], ["N", 0.0899, 0.9124, 0.3212], ["Sn", 0.6729, 0.6728, 0.5066], ["N", 0.0299, 0.2829, 0.197], ["O", 0.1632, 0.0195, 0.865]]}, "notes_on_the_results": {"known_limit": "Against 12 measured cases on GaN and SiC, ten of this method's conduction edges were within about 0.8 eV, as often high as low. MgO's was about 3 eV too low, and that of an oxide of Al and Ti 1.5 eV too high. So a change in the barrier for electrons between insulators was no better than predicting none. "}, "run_times": ["r²SCAN and HSE06 on the channel's crystal in our DFT code (4 atoms): 11 s on 16 vCPUs (Intel Xeon).", "melt, quench and vibrations of the glass with PET-MAD, 6 runs (109 atoms): 1,621 to 2,051 s each on 4 vCPUs (Intel Xeon).", "r²SCAN relaxation of the glass in our DFT code, 6 runs (109 atoms): 328 to 994 s each on 16 vCPUs (AMD EPYC).", "levels of the glass in our DFT code, once with HSE06 and twice with dielectric-dependent PBE0, 5 runs (109 atoms): 245 to 490 s each on 16 vCPUs (AMD EPYC, Intel Xeon).", "melt and quench of the insulator on the channel with PET-MAD, 10 runs (299 atoms): 1,673 to 3,297 s each on 16 vCPUs (AMD EPYC).", "r²SCAN relaxation of the stack in our DFT code, 10 runs (389 atoms): 544 to 1,354 s each on 16 vCPUs (AMD EPYC)."]}